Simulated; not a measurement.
{"formula": "C16H14N2O4", "space_group": "P-1", "property": "band gap under pressure", "method": {"name": "r²SCAN+rVV10, from cells of slightly less and more volume with the shape and atoms relaxed, at 0 K", "program": "dft", "known_error": "In our tests of r²SCAN on nine mostly stiff crystals without moments, the gap's dE/d ln V was on average 1.0 eV from the measured one and its dE/dP 7 meV per GPa, though a soft crystal's error per GPa can be many times that."}, "notes": ["Its molecules, chains or layers are only weakly bound to one another, so the modulus, and any slope per GPa, is rough.", "The remaining notes are on the crystal's structure and ground state.", "In a crystal of molecules, the gap in r²SCAN+rVV10 was typically 35 to 45% narrower than by G₀W₀ in our tests."], "values": {"gap_slope_with_pressure_meV_per_GPa": -124, "gap_slope_with_log_volume_eV": 1.74, "least_direct_gap_slope_with_log_volume_eV": 1.74, "hydrostatic_bulk_modulus_GPa": 14.0}, "structure": {"cell": {"a": 5.899, "b": 7.501, "c": 8.096, "alpha": 93.99, "beta": 93.9, "gamma": 113.04}, "sites": [["C", "2i", 0.0012, 0.217, 0.4082], ["C", "2i", 0.0793, 0.951, 0.5213], ["C", "2i", 0.166, 0.6881, 0.6409], ["C", "2i", 0.2212, 0.2701, 0.9824], ["C", "2i", 0.295, 0.1335, 0.0476], ["C", "2i", 0.4417, 0.8288, 0.1692], ["C", "2i", 0.4637, 0.0766, 0.9693], ["C", "2i", 0.4749, 0.3068, 0.7737], ["H", "2i", 0.0891, 0.3152, 0.0409], ["H", "2i", 0.1928, 0.2857, 0.3818], ["H", "2i", 0.1801, 0.4798, 0.7723], ["H", "2i", 0.2186, 0.0722, 0.1581], ["H", "2i", 0.2723, 0.0178, 0.4966], ["H", "2i", 0.3081, 0.8607, 0.2371], ["H", "2i", 0.4579, 0.6229, 0.3361], ["O", "2i", 0.0611, 0.5461, 0.7341], ["O", "2i", 0.3774, 0.7358, 0.6018], ["N", "2i", 0.3063, 0.3537, 0.8463]], "relaxed_in": "r²SCAN+rVV10", "starting_structure": "a measured one from the Crystallography Open Database"}, "ground_state": {"method": "r²SCAN+rVV10", "program": "dft", "energy_above_hull_meV_per_atom": 215, "band_gap_eV": 2.75, "magnetic_order": "none"}, "notes_on_the_results": {"notes": ["With 2% less and more volume (steps of 0.02 in ln V), and the shape and atoms relaxed, the pressure changes by +0.30 and −0.26 GPa, which is a bulk modulus of 14.0 GPa. Each 1% of volume changes a by 0.08%, b by 0.27% and c by 0.46%, and the angles too.", "The r²SCAN+rVV10 gap changes by −35 meV when squeezed and by +34 meV when stretched, so dE/d ln V is 1.74 eV and dE/dP is −124.0 meV per GPa.", "The gap stays direct, so the least direct gap has nearly the same slope.", "The remaining notes are on the crystal's structure and ground state.", "Its volume ends 7% smaller than in the measured structure from which it began. The calculation leaves out thermal and zero-point expansion."]}, "run_times": {"this_property": ["r²SCAN+rVV10 relaxation in a fixed cell, 11 runs (36 atoms, 140 k-points): from 23 s (1 step) to 77 s (9 steps) on 16 vCPUs, summing to 7.6 min.", "r²SCAN+rVV10 single point with band energies, 3 runs (36 atoms, 36 k-points): from 6 s (bands at 74 k-points) to 13 s (bands at 77 k-points) on 16 vCPUs, summing to 25 s.", "Together these used 2.1 vCPU-hours."]}}